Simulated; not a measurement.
{"formula": "CuAl3P2Se2", "space_group": "P-4m2", "property": "point defect", "of": {"defect": "interstitial H"}, "method": {"name": "r²SCAN supercell at one k-point, searched from several starting structures in PBEsol, corrected for its size, and set against HSE06's band edges", "program": "VASP 6.6.1, with our DFT code for the band edges and the permittivity, and pydefect 0.10.1 for the correction", "known_error": "Hydrogen's levels were 0.07 eV from measured ones on average in eight semiconductors; formation energies were 0.5 eV off for Schottky and Frenkel pairs, nearly all in halides, and a like calculation of neutral oxygen vacancies was 0.8 eV off."}, "notes": ["Charges from +1 to −1 were calculated, in a supercell of 64 atoms whose images lie 11.0 Å apart. There, at one mean-value k-point, away from Γ, VASP relaxed twelve defect structures with PBEsol, and then, with r²SCAN, the best at each charge that the defect held. A relaxation stops, often at its first step in the second functional, once it is predicted to gain under 4 meV more in the first or 8 meV in the second, and that gain is counted. One that runs out of steps may have up to 50 meV left. The size correction (after Kumagai and Oba) uses a static permittivity of 9.1 to 9.2 by axis.", "H₂ is taken as no richer than at 1000 K and 1 bar, and all else is at 0 K.", "Only its likeliest places were calculated, so a lower one may have been missed. Only the nearest neighbours are listed, so longer bonds may be left out.", "The remaining notes are on the crystal's structure and ground state.", "r²SCAN puts Cu's and Ag's filled d levels too high, so such a compound's gap is typically 0.6 to 1.1 eV too narrow, and can close."], "values": {"host_band_gap_eV": 1.91, "stable_charges": [1, -1], "transition_levels": [{"charges": "+1/-1", "above_valence_band_eV": 0.79, "below_conduction_band_eV": 1.11}], "formation_energy_with_fermi_level_at_valence_band_top_eV": {"+1": 1.07, "-1": 2.65}, "formation_energy_with_fermi_level_in_mid_gap_eV": 1.7, "growth_for_these_energies": {"favours_the_defect": "most", "chemical_potentials_from_elements_at_0_K_eV": {"H": -0.71}, "in_equilibrium_with": ["H₂ gas at 1000 K and 1 bar"]}}, "structure": {"cell": {"a": 3.891, "c": 11.126}, "sites": [["Cu", "1a", 0, 0, 0], ["Al", "1d", 0, 0, 0.5], ["Al", "2f", 0.5, 0.5, 0.2558], ["P", "2g", 0, 0.5, 0.3773], ["Se", "2g", 0, 0.5, 0.8731]], "relaxed_in": "r²SCAN", "starting_structure": "a calculated one, made by putting other elements into a structure from the Materials Project or the Crystallography Open Database and relaxing it with the learned potential PET-OMat"}, "ground_state": {"method": "r²SCAN", "program": "our DFT code", "energy_above_hull_meV_per_atom": 6, "magnetic_order": "none"}, "notes_on_the_results": {"notes": ["Aligned by the mean electrostatic potential, HSE06's valence-band top lies 0.67 eV below r²SCAN's, and its conduction-band bottom 0.03 eV above r²SCAN's, whose gap is 1.20 eV with the supercell's settings. Unless it is said below, a deep level stays put while those edges move, so its depth changes by that edge's shift.", "The level (+1/−1) takes more than one electron at once (negative U), and there the charge 0 lies 0.61 eV higher by a hydrogen-like estimate.", "At a charge of +1, it has 1 Se at 1.55 Å and 1 Cu at 1.78 Å. At a charge of −1, it has 2 Al at 1.85 Å."]}, "run_times": {"this_property": ["Our DFT code, r²SCAN single point (8 atoms, 50 k-points): 7 s on 4 vCPUs (AMD EPYC).", "Our DFT code, HSE06 single point with band energies (8 atoms, 147 k-points, bands at 3 k-points): 71 s on 16 vCPUs (AMD EPYC).", "Our DFT code, r²SCAN single point with band energies (8 atoms, 128 k-points, bands at 4 k-points): 8 s on 4 vCPUs (AMD EPYC).", "Our DFT code, r²SCAN DFPT Γ-point phonons, permittivity and Born charges with their ground state (8 atoms, 128 k-points, further k-points of its own for the field's response): 35 s on 16 vCPUs (AMD EPYC).", "pydefect, finite-size charge corrections, 12 runs: 2 to 3 s each on 4 vCPUs, summing to 30 s.", "Its runs, timed or not, include those on the perfect crystal, and any on an element, but not those behind its hull of competing phases."]}}